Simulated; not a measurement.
{"formula": "Zn3BeTe4", "space_group": "I-42m", "property": "point defect", "of": {"defect": "interstitial H"}, "method": {"name": "r²SCAN+rVV10 supercell at one k-point, searched from several starting structures in PBEsol, corrected for its size, and set against HSE06's band edges", "program": "VASP 6.6.1, with our DFT code for the band edges and the permittivity, and pydefect 0.10.1 for the correction", "known_error": "Hydrogen's levels were 0.07 eV from measured ones on average in eight semiconductors; formation energies were 0.5 eV off for Schottky and Frenkel pairs, nearly all in halides, and a like calculation of neutral oxygen vacancies was 0.8 eV off."}, "notes": ["Charges from +1 to −1 were calculated, in a supercell of 48 atoms whose images lie 11.2 Å apart. There, at one mean-value k-point, away from Γ, VASP relaxed ten defect structures with PBEsol, and then, with r²SCAN+rVV10, the best at each charge that the defect held. A relaxation stops, often at its first step in the second functional, once it is predicted to gain under 4 meV more in the first or 8 meV in the second, and that gain is counted. One that runs out of steps may have up to 50 meV left. The size correction (after Kumagai and Oba) uses a static permittivity of 9.8 to 9.9 by axis.", "H₂ is taken as no richer than at 1000 K and 1 bar, and all else is at 0 K.", "Only its likeliest places were calculated, so a lower one may have been missed. Only the nearest neighbours are listed, so longer bonds may be left out. HSE06 often makes so wide a gap too narrow, by a few tenths of an eV or, in the widest, by over 2 eV, so levels may lie further from one edge or both than is given, and one just inside the true gap may be missed. The edges' error also passes into the formation energies of charged states, and of those with a shallow or localised carrier.", "The remaining notes are on the crystal's structure and ground state.", "The gap in r²SCAN+rVV10 is typically 20 to 30% too narrow, by our tests.", "With spin–orbit coupling a gap in r²SCAN+rVV10 is usually too narrow, so it needn't be nearer the real one than the gap without."], "values": {"host_band_gap_eV": 2.78, "stable_charges": [1, -1], "transition_levels": [{"charges": "+1/-1", "above_valence_band_eV": 0.84, "below_conduction_band_eV": 1.94}], "formation_energy_with_fermi_level_at_valence_band_top_eV": {"+1": 1.35, "0": 2.83, "-1": 3.04}, "formation_energy_with_fermi_level_in_mid_gap_eV": 1.64, "growth_for_these_energies": {"favours_the_defect": "most", "chemical_potentials_from_elements_at_0_K_eV": {"H": -0.71}, "in_equilibrium_with": ["H₂ gas at 1000 K and 1 bar"]}}, "structure": {"cell": {"a": 5.972, "c": 11.918}, "sites": [["Zn", "2a", 0, 0, 0], ["Zn", "4d", 0, 0.5, 0.25], ["Be", "2b", 0, 0, 0.5], ["Te", "8i", 0.2368, 0.2368, 0.3802]], "relaxed_in": "r²SCAN+rVV10", "starting_structure": "a calculated one from the Alexandria database"}, "ground_state": {"method": "r²SCAN+rVV10", "program": "our DFT code", "energy_above_hull_meV_per_atom": 6, "magnetic_order": "none"}, "notes_on_the_results": {"notes": ["Aligned by the mean electrostatic potential, HSE06's valence-band top lies 0.26 eV below r²SCAN+rVV10's, and its conduction-band bottom 0.23 eV above r²SCAN+rVV10's, whose gap is 2.29 eV with the supercell's settings. These values leave out spin–orbit coupling, which narrows the ground state's gap by 0.27 eV. Unless it is said below, a deep level stays put while those edges move, so its depth changes by that edge's shift.", "The level (+1/−1) takes more than one electron at once (negative U), and there the charge 0 lies 0.64 eV higher.", "At a charge of +1, it has 1 Te at 1.70 Å and 1 Zn at 1.95 Å. At a charge of −1, it has 1 Be at 1.36 Å, and one Be atom has moved 1.2 Å towards it."]}, "run_times": {"this_property": ["Our DFT code, r²SCAN single point, 2 runs (8 atoms): 8 s (200 k-points) and 13 s (75 k-points) on 4 vCPUs.", "Our DFT code, r²SCAN single point with band energies, 2 runs (8 atoms, 75 k-points): 8 s (bands at 25 k-points) and 21 s (bands at 49 k-points) on 4 vCPUs.", "Our DFT code, HSE06 single point with band energies (8 atoms, 75 k-points, bands at 4 k-points): 79 s on 16 vCPUs (AMD EPYC).", "Our DFT code, r²SCAN single point with band energies (8 atoms, 5×5×5 k-mesh, bands at 4 k-points): 10 s on 4 vCPUs (AMD EPYC).", "Our DFT code, r²SCAN DFPT Γ-point phonons, permittivity and Born charges with their ground state (8 atoms, 75 k-points, 7×7×7 k-mesh for the density and further k-points of its own for the field's response): 51 s on 16 vCPUs (AMD EPYC).", "pydefect, finite-size charge corrections, 10 runs: 2 s each on 4 vCPUs (AMD EPYC), summing to 20 s.", "Its runs, timed or not, include those on the perfect crystal, and any on an element, but not those behind its hull of competing phases."]}}